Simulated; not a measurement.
{"material": "amorphous Si₀.₇Zr₀.₃O₂ on Ge", "family": "amorphous insulators on silicon, germanium and other cubic channels", "design": {"channel": "Ge", "host": "Si", "guest": "Zr", "share": 0.3, "nitrogen": 0}, "what": "one periodic stack of amorphous Si₀.₇Zr₀.₃O₂ and Ge(001), with two interfaces", "formula": "Zr13Ge88O104Si31", "method": "A stack is periodic, with two abrupt interfaces on Ge(001), and has no native oxide, interlayer, hydrogen or fixed charge. The insulator has just enough extra anions to take the electrons of the faces' cut bonds. The insulator was melted and quenched between the faces by the learned potential PET-MAD, with every mass set to 25 u, under restraints that keep the channel whole, its back bonds free of anions, the anions apart and the film unpolarised. Then r²SCAN relaxed it for up to about eight steps at one k-point, with the channel's inner planes held, and lined up the two sides by the potentials at their atoms. The insulator's edges are medians over 6 cells of the glass alone, which PET-MAD quenched and r²SCAN relaxed. They are from PBE0 with 1/ε∞ of exact exchange, in one snapshot of PET-MAD's zero-point and 300 K vibrations. The channel's edges are HSE06's at r²SCAN's lattice, with the valence edge raised as spin–orbit coupling raises r²SCAN's. The code is our DFT code, but for the channel's lattice and spin–orbit shift and the glass's ε∞, which are VASP's.", "check_against_measurements": {"summary": "This method failed its check, against internal photoemission from one group on 12 channels and photoemission from seven groups on silicon. Between channels, a change in the insulator's conduction edge over the channel's valence edge was 0.68 eV off (root mean square), where 0.5 was allowed and predicting no change gives 0.70. A change of insulator was 0.69 eV off for electrons, against 0.64, and 0.87 for holes, against 0.92. Without silica, both were about twice as far off as predicting no change. Against internal photoemission, the conduction edges of insulators other than silica lay 0.5 eV too low on silicon, on average, and 0.5 eV too high on germanium. Barriers for holes were 0.7 eV too high on average, and Al₂O₃'s and HfO₂'s on silicon 0.9 to 2.3 eV too high. Nine of the alloy channels weren't compared, SiGe among them. The channel's gap, which the barrier for electrons subtracts, is unchecked, as are the density, the permittivity and the bonds.", "properties": {}}, "caveats": ["The potential feels no long-range field, and it sets where the ions near the interface end up, and so the interface's dipole. Melting eight pairs again in r²SCAN moved their mean barriers by up to 0.7 eV, and the standard errors leave that out.", "A stack has a gap if r²SCAN gives it over 0.3 eV at its one k-point. The others are averaged in, and the mean is unsound if they are the majority.", "By our own rule, a cell is partly crystallised if its cations' strongest Bragg peak is over half a perfect crystal's. Glassy ones have 0.15 to 0.4 of it, and some lie between.", "The hybrid's gaps of these glasses can miss those of real films by about 2 eV either way. Silica's is 9.9 eV against a measured 8.9 (Afanas'ev and Stesmans, 2000)."], "this_stack": {"electron_barrier_ev": 3.579, "hole_barrier_ev": 3.996, "r2scan_gap_at_one_k_point_ev": 0.847}, "mean_of_all_stacks": {"electron_barrier_ev": 3.695, "hole_barrier_ev": 3.878, "percent_with_a_gap": 90.0}, "partly_crystallised": false, "strongest_bragg_peak_of_the_cations": 0.187, "mean_atom_of_the_channel_faces": {"bonds_to_insulator_anions": 2.0, "bonds_to_insulator_cations": 0.0, "bonds_along_the_face": 0.0, "share_with_under_four_bonds": 0.0}, "largest_force_left_ev_angstrom": 0.112, "quench_ps": 13.8, "structure_from_learned_potential": {"lattice_angstrom": [[11.361, 0.0, 0.0], [0.0, 11.361, 0.0], [0.0, 0.0, 32.222]], "sites_fractional": [["Ge", 0.9939, 0.9957, 0.4476], ["Ge", 0.2855, 0.2733, 0.4382], ["Ge", 0.988, 0.4824, 0.4385], ["Ge", 0.2834, 0.7643, 0.4297], ["Ge", 0.4689, 0.9867, 0.4407], ["Ge", 0.7708, 0.267, 0.4478], ["Ge", 0.5048, 0.4679, 0.4492], ["Ge", 0.7782, 0.7907, 0.4489], ["Ge", 0.1369, 0.3786, 0.3964], ["Ge", 0.3764, 0.1253, 0.3933], ["Ge", 0.1277, 0.883, 0.3984], ["Ge", 0.4066, 0.6185, 0.3975], ["Ge", 0.6345, 0.3689, 0.3993], ["Ge", 0.8803, 0.1291, 0.4013], ["Ge", 0.6305, 0.885, 0.4016], ["Ge", 0.8733, 0.6386, 0.4018], ["Ge", 0.0037, 0.2515, 0.3546], ["Ge", 0.2475, 0.0033, 0.3518], ["Ge", 0.0026, 0.753, 0.3549], ["Ge", 0.2599, 0.508, 0.3537], ["Ge", 0.506, 0.2521, 0.353], ["Ge", 0.7533, 0.0063, 0.3554], ["Ge", 0.5149, 0.756, 0.3538], ["Ge", 0.7518, 0.5045, 0.3557], ["Ge", 0.125, 0.125, 0.3085], ["Ge", 0.375, 0.375, 0.3085], ["Ge", 0.125, 0.625, 0.3085], ["Ge", 0.375, 0.875, 0.3085], ["Ge", 0.625, 0.125, 0.3085], ["Ge", 0.875, 0.375, 0.3085], ["Ge", 0.625, 0.625, 0.3085], ["Ge", 0.875, 0.875, 0.3085], ["Ge", 0.0, 0.0, 0.2644], ["Ge", 0.25, 0.25, 0.2644], ["Ge", 0.0, 0.5, 0.2644], ["Ge", 0.25, 0.75, 0.2644], ["Ge", 0.5, 0.0, 0.2644], ["Ge", 0.75, 0.25, 0.2644], ["Ge", 0.5, 0.5, 0.2644], ["Ge", 0.75, 0.75, 0.2644], ["Ge", 0.125, 0.375, 0.2204], ["Ge", 0.375, 0.125, 0.2204], ["Ge", 0.125, 0.875, 0.2204], ["Ge", 0.375, 0.625, 0.2204], ["Ge", 0.625, 0.375, 0.2204], ["Ge", 0.875, 0.125, 0.2204], ["Ge", 0.625, 0.875, 0.2204], ["Ge", 0.875, 0.625, 0.2204], ["Ge", 0.0, 0.25, 0.1763], ["Ge", 0.25, 0.0, 0.1763], ["Ge", 0.0, 0.75, 0.1763], ["Ge", 0.25, 0.5, 0.1763], ["Ge", 0.5, 0.25, 0.1763], ["Ge", 0.75, 0.0, 0.1763], ["Ge", 0.5, 0.75, 0.1763], ["Ge", 0.75, 0.5, 0.1763], ["Ge", 0.125, 0.125, 0.1322], ["Ge", 0.375, 0.375, 0.1322], ["Ge", 0.125, 0.625, 0.1322], ["Ge", 0.375, 0.875, 0.1322], ["Ge", 0.625, 0.125, 0.1322], ["Ge", 0.875, 0.375, 0.1322], ["Ge", 0.625, 0.625, 0.1322], ["Ge", 0.875, 0.875, 0.1322], ["Ge", 0.999, 0.0063, 0.0883], ["Ge", 0.2511, 0.2511, 0.086], ["Ge", 0.9968, 0.5008, 0.0867], ["Ge", 0.2479, 0.7542, 0.0881], ["Ge", 0.4946, 0.0093, 0.0881], ["Ge", 0.7496, 0.2515, 0.0863], ["Ge", 0.4983, 0.5046, 0.0891], ["Ge", 0.7523, 0.7489, 0.0898], ["Ge", 0.124, 0.3788, 0.0427], ["Ge", 0.3805, 0.1335, 0.0385], ["Ge", 0.1339, 0.8914, 0.0452], ["Ge", 0.3808, 0.6367, 0.0459], ["Ge", 0.6216, 0.3821, 0.0453], ["Ge", 0.8807, 0.1313, 0.0419], ["Ge", 0.6387, 0.8923, 0.0525], ["Ge", 0.873, 0.6296, 0.0433], ["Ge", 0.029, 0.2291, 0.9969], ["Ge", 0.2416, 0.0228, 0.9938], ["Ge", 0.9828, 0.7847, 0.0075], ["Ge", 0.2674, 0.4969, 0.0047], ["Ge", 0.4847, 0.2888, 0.9963], ["Ge", 0.7607, 0.9944, 0.0014], ["Ge", 0.5089, 0.7826, 0.0108], ["Ge", 0.7492, 0.497, 0.0005], ["Si", 0.7993, 0.9981, 0.7948], ["O", 0.0593, 0.5475, 0.8543], ["O", 0.0436, 0.7696, 0.9586], ["Zr", 0.0709, 0.9126, 0.8183], ["Zr", 0.6576, 0.5417, 0.8376], ["Si", 0.3671, 0.6493, 0.5613], ["O", 0.7171, 0.0163, 0.837], ["Zr", 0.9296, 0.8507, 0.9189], ["Si", 0.8775, 0.3508, 0.936], ["O", 0.9071, 0.6772, 0.6135], ["O", 0.2669, 0.2736, 0.824], ["Si", 0.9041, 0.3545, 0.6893], ["O", 0.6627, 0.4672, 0.7815], ["O", 0.6789, 0.719, 0.8185], ["Zr", 0.9894, 0.8542, 0.6264], ["O", 0.6154, 0.2962, 0.5657], ["Zr", 0.685, 0.4491, 0.546], ["O", 0.2484, 0.3537, 0.711], ["Si", 0.4926, 0.3386, 0.899], ["O", 0.2136, 0.2033, 0.8987], ["O", 0.2722, 0.614, 0.8792], ["O", 0.0429, 0.0639, 0.4944], ["Si", 0.0001, 0.4176, 0.535], ["Si", 0.2968, 0.052, 0.5703], ["O", 0.0368, 0.2856, 0.5225], ["Si", 0.174, 0.6141, 0.502], ["Si", 0.3142, 0.2652, 0.8717], ["O", 0.594, 0.6934, 0.7431], ["O", 0.7205, 0.7373, 0.4949], ["O", 0.2893, 0.9271, 0.6979], ["O", 0.9232, 0.4672, 0.9134], ["Si", 0.3534, 0.6264, 0.7771], ["O", 0.5724, 0.2567, 0.6706], ["O", 0.7775, 0.2686, 0.9169], ["O", 0.4729, 0.6354, 0.8062], ["Si", 0.2165, 0.0096, 0.6642], ["O", 0.676, 0.0956, 0.5957], ["O", 0.8472, 0.3912, 0.7337], ["Si", 0.1901, 0.8278, 0.5547], ["Si", 0.5635, 0.7422, 0.7889], ["O", 0.6152, 0.6759, 0.8903], ["O", 0.3553, 0.3886, 0.8947], ["O", 0.9977, 0.2685, 0.9436], ["O", 0.0346, 0.2868, 0.81], ["O", 0.2046, 0.64, 0.4543], ["O", 0.7552, 0.7177, 0.6812], ["Si", 0.4344, 0.584, 0.6485], ["O", 0.4873, 0.9061, 0.9014], ["O", 0.3719, 0.869, 0.4582], ["Si", 0.3192, 0.6244, 0.9255], ["O", 0.3836, 0.3747, 0.462], ["O", 0.3499, 0.7614, 0.7585], ["O", 0.5028, 0.0921, 0.4776], ["O", 0.6842, 0.6244, 0.5711], ["Zr", 0.7699, 0.0916, 0.9035], ["O", 0.1265, 0.088, 0.8314], ["O", 0.7047, 0.0223, 0.6695], ["Si", 0.3889, 0.8909, 0.9369], ["O", 0.2277, 0.5613, 0.9574], ["Si", 0.6224, 0.7356, 0.6966], ["O", 0.861, 0.4391, 0.5392], ["O", 0.824, 0.5316, 0.846], ["Zr", 0.7482, 0.6097, 0.6292], ["O", 0.1705, 0.9133, 0.7682], ["O", 0.0622, 0.5124, 0.4978], ["O", 0.8808, 0.1152, 0.7862], ["O", 0.423, 0.5695, 0.5986], ["O", 0.9129, 0.6963, 0.8919], ["O", 0.1116, 0.7167, 0.64], ["Si", 0.1214, 0.1714, 0.5141], ["O", 0.855, 0.9544, 0.615], ["O", 0.5359, 0.2985, 0.9452], ["O", 0.1328, 0.7613, 0.837], ["O", 0.2862, 0.5687, 0.5291], ["O", 0.5394, 0.0862, 0.7239], ["O", 0.9001, 0.8994, 0.8049], ["Zr", 0.0653, 0.112, 0.8995], ["O", 0.7103, 0.2339, 0.4958], ["O", 0.4517, 0.5741, 0.9362], ["O", 0.9177, 0.1656, 0.8644], ["O", 0.1858, 0.138, 0.5574], ["O", 0.2748, 0.9346, 0.5409], ["O", 0.8587, 0.8731, 0.9854], ["Si", 0.3754, 0.4112, 0.7146], ["O", 0.571, 0.8676, 0.6985], ["O", 0.654, 0.8538, 0.606], ["O", 0.9161, 0.046, 0.9317], ["O", 0.6814, 0.5289, 0.9521], ["Si", 0.5593, 0.227, 0.7194], ["O", 0.8511, 0.3865, 0.9849], ["O", 0.1312, 0.74, 0.5199], ["O", 0.7252, 0.9687, 0.7523], ["O", 0.2726, 0.739, 0.5819], ["Zr", 0.6843, 0.2605, 0.6259], ["O", 0.6346, 0.9581, 0.5284], ["O", 0.3732, 0.5298, 0.7418], ["O", 0.0849, 0.9555, 0.6628], ["O", 0.6899, 0.0624, 0.96], ["Si", 0.1726, 0.6278, 0.8438], ["O", 0.5286, 0.8678, 0.8076], ["Si", 0.1603, 0.2441, 0.7102], ["Si", 0.746, 0.3606, 0.7677], ["Si", 0.9093, 0.223, 0.8176], ["Si", 0.2468, 0.8406, 0.7356], ["O", 0.0767, 0.8823, 0.5768], ["Si", 0.9314, 0.5634, 0.8761], ["Zr", 0.0338, 0.5513, 0.6277], ["O", 0.7597, 0.8979, 0.9012], ["O", 0.2834, 0.9896, 0.9413], ["Zr", 0.6277, 0.7924, 0.5451], ["O", 0.9079, 0.4801, 0.6626], ["O", 0.426, 0.4563, 0.6699], ["Zr", 0.6213, 0.8539, 0.8634], ["O", 0.5972, 0.731, 0.9698], ["O", 0.2081, 0.146, 0.6785], ["O", 0.5811, 0.4869, 0.4965], ["O", 0.2384, 0.5851, 0.8018], ["O", 0.1653, 0.1822, 0.7556], ["Si", 0.2002, 0.6641, 0.6752], ["O", 0.4246, 0.1061, 0.5616], ["O", 0.8833, 0.3799, 0.4571], ["Zr", 0.5833, 0.1242, 0.5327], ["O", 0.829, 0.2663, 0.6606], ["O", 0.3536, 0.3719, 0.9936], ["O", 0.7097, 0.441, 0.6151], ["O", 0.0542, 0.9379, 0.8843], ["O", 0.1612, 0.5286, 0.67], ["O", 0.2805, 0.0118, 0.619], ["O", 0.1204, 0.1124, 0.9759], ["O", 0.584, 0.4226, 0.8758], ["O", 0.6743, 0.2526, 0.7472], ["O", 0.1665, 0.7325, 0.7171], ["O", 0.3262, 0.764, 0.9351], ["O", 0.0325, 0.2966, 0.6978], ["O", 0.4562, 0.3116, 0.7362], ["O", 0.8039, 0.3146, 0.8114], ["O", 0.4522, 0.2152, 0.8741], ["Si", 0.1534, 0.2078, 0.8042], ["Si", 0.586, 0.6258, 0.9359], ["O", 0.436, 0.9015, 0.9856], ["Si", 0.7167, 0.976, 0.6208], ["O", 0.5628, 0.6448, 0.6605], ["O", 0.0667, 0.4624, 0.5762], ["O", 0.3395, 0.6773, 0.6661], ["Si", 0.6374, 0.9877, 0.7124], ["O", 0.8936, 0.8871, 0.4658], ["O", 0.2226, 0.2049, 0.4812], ["O", 0.4679, 0.7228, 0.5384]]}, "structure_after_r2scan": {"lattice_angstrom": [[11.361, 0.0, 0.0], [0.0, 11.361, 0.0], [0.0, 0.0, 32.222]], "sites_fractional": [["Ge", 0.9856, 0.9889, 0.4443], ["Ge", 0.2764, 0.2667, 0.4358], ["Ge", 0.9826, 0.4798, 0.4343], ["Ge", 0.2791, 0.7607, 0.4277], ["Ge", 0.4651, 0.9827, 0.4375], ["Ge", 0.7628, 0.2694, 0.445], ["Ge", 0.4936, 0.4643, 0.4442], ["Ge", 0.7715, 0.7845, 0.4445], ["Ge", 0.1323, 0.376, 0.3949], ["Ge", 0.3715, 0.1218, 0.3917], ["Ge", 0.1237, 0.8795, 0.3978], ["Ge", 0.4015, 0.618, 0.3954], ["Ge", 0.6279, 0.3672, 0.3967], ["Ge", 0.8744, 0.1273, 0.4009], ["Ge", 0.6272, 0.8836, 0.3996], ["Ge", 0.8708, 0.636, 0.3995], ["Ge", 0.9999, 0.2488, 0.3537], ["Ge", 0.2438, 0.9995, 0.3507], ["Ge", 0.0008, 0.7511, 0.3534], ["Ge", 0.2571, 0.5056, 0.3526], ["Ge", 0.5019, 0.2485, 0.3514], ["Ge", 0.7512, 0.0048, 0.3539], ["Ge", 0.5123, 0.7545, 0.3524], ["Ge", 0.7491, 0.5018, 0.3541], ["Ge", 0.125, 0.125, 0.3085], ["Ge", 0.375, 0.375, 0.3085], ["Ge", 0.125, 0.625, 0.3085], ["Ge", 0.375, 0.875, 0.3085], ["Ge", 0.625, 0.125, 0.3085], ["Ge", 0.875, 0.375, 0.3085], ["Ge", 0.625, 0.625, 0.3085], ["Ge", 0.875, 0.875, 0.3085], ["Ge", 0.0, 0.0, 0.2644], ["Ge", 0.25, 0.25, 0.2644], ["Ge", 0.0, 0.5, 0.2644], ["Ge", 0.25, 0.75, 0.2644], ["Ge", 0.5, 0.0, 0.2644], ["Ge", 0.75, 0.25, 0.2644], ["Ge", 0.5, 0.5, 0.2644], ["Ge", 0.75, 0.75, 0.2644], ["Ge", 0.125, 0.375, 0.2204], ["Ge", 0.375, 0.125, 0.2204], ["Ge", 0.125, 0.875, 0.2204], ["Ge", 0.375, 0.625, 0.2204], ["Ge", 0.625, 0.375, 0.2204], ["Ge", 0.875, 0.125, 0.2204], ["Ge", 0.625, 0.875, 0.2204], ["Ge", 0.875, 0.625, 0.2204], ["Ge", 0.0, 0.25, 0.1763], ["Ge", 0.25, 0.0, 0.1763], ["Ge", 0.0, 0.75, 0.1763], ["Ge", 0.25, 0.5, 0.1763], ["Ge", 0.5, 0.25, 0.1763], ["Ge", 0.75, 0.0, 0.1763], ["Ge", 0.5, 0.75, 0.1763], ["Ge", 0.75, 0.5, 0.1763], ["Ge", 0.125, 0.125, 0.1322], ["Ge", 0.375, 0.375, 0.1322], ["Ge", 0.125, 0.625, 0.1322], ["Ge", 0.375, 0.875, 0.1322], ["Ge", 0.625, 0.125, 0.1322], ["Ge", 0.875, 0.375, 0.1322], ["Ge", 0.625, 0.625, 0.1322], ["Ge", 0.875, 0.875, 0.1322], ["Ge", 0.0004, 0.0028, 0.088], ["Ge", 0.2515, 0.2474, 0.0856], ["Ge", 0.9964, 0.4966, 0.0864], ["Ge", 0.2489, 0.7509, 0.088], ["Ge", 0.4957, 0.0051, 0.088], ["Ge", 0.7499, 0.2484, 0.0864], ["Ge", 0.4975, 0.502, 0.0887], ["Ge", 0.7543, 0.7446, 0.09], ["Ge", 0.1177, 0.3679, 0.0417], ["Ge", 0.3757, 0.1222, 0.0376], ["Ge", 0.128, 0.88, 0.044], ["Ge", 0.3741, 0.6271, 0.0443], ["Ge", 0.6138, 0.371, 0.0447], ["Ge", 0.8749, 0.1211, 0.0412], ["Ge", 0.6324, 0.8791, 0.0519], ["Ge", 0.8668, 0.6185, 0.0419], ["Ge", 0.0232, 0.2146, 0.996], ["Ge", 0.2346, 0.0104, 0.9935], ["Ge", 0.9766, 0.772, 0.0068], ["Ge", 0.2603, 0.4838, 0.004], ["Ge", 0.4757, 0.2762, 0.9952], ["Ge", 0.755, 0.9792, 0.0021], ["Ge", 0.506, 0.7667, 0.0094], ["Ge", 0.7406, 0.4821, 0.9998], ["Si", 0.7766, 0.9712, 0.7909], ["O", 0.051, 0.5226, 0.8564], ["O", 0.0315, 0.7529, 0.957], ["Zr", 0.048, 0.8872, 0.8152], ["Zr", 0.6492, 0.5136, 0.8366], ["Si", 0.346, 0.636, 0.5581], ["O", 0.6972, 0.9864, 0.8335], ["Zr", 0.9136, 0.8287, 0.918], ["Si", 0.864, 0.3297, 0.9363], ["O", 0.8819, 0.6558, 0.6103], ["O", 0.2425, 0.2524, 0.8216], ["Si", 0.8823, 0.3253, 0.6871], ["O", 0.6446, 0.4458, 0.7795], ["O", 0.6639, 0.6891, 0.816], ["Zr", 0.9672, 0.8352, 0.6231], ["O", 0.5925, 0.2777, 0.5619], ["Zr", 0.672, 0.4224, 0.5376], ["O", 0.2151, 0.3361, 0.7096], ["Si", 0.4729, 0.3148, 0.8966], ["O", 0.1951, 0.1789, 0.896], ["O", 0.2612, 0.6081, 0.8784], ["O", 0.0343, 0.0576, 0.4907], ["Si", 0.9886, 0.41, 0.5303], ["Si", 0.2752, 0.0381, 0.568], ["O", 0.0277, 0.2795, 0.5167], ["Si", 0.1608, 0.6057, 0.4971], ["Si", 0.2939, 0.2435, 0.8689], ["O", 0.5793, 0.668, 0.7403], ["O", 0.7071, 0.7288, 0.489], ["O", 0.2671, 0.9045, 0.6949], ["O", 0.9066, 0.447, 0.9134], ["Si", 0.3336, 0.6025, 0.7745], ["O", 0.5481, 0.2361, 0.6661], ["O", 0.7645, 0.2469, 0.917], ["O", 0.4546, 0.6095, 0.8026], ["Si", 0.1967, 0.9893, 0.6616], ["O", 0.6547, 0.0769, 0.5931], ["O", 0.8246, 0.3626, 0.7314], ["Si", 0.1688, 0.8151, 0.5511], ["Si", 0.5488, 0.7126, 0.7866], ["O", 0.6068, 0.6503, 0.8884], ["O", 0.3361, 0.367, 0.8916], ["O", 0.9844, 0.2479, 0.9426], ["O", 0.009, 0.2621, 0.8063], ["O", 0.1974, 0.632, 0.45], ["O", 0.729, 0.6982, 0.6753], ["Si", 0.4059, 0.564, 0.6455], ["O", 0.4752, 0.8823, 0.8995], ["O", 0.3689, 0.8656, 0.4558], ["Si", 0.3083, 0.6091, 0.925], ["O", 0.3719, 0.3734, 0.4575], ["O", 0.3258, 0.7366, 0.7554], ["O", 0.498, 0.093, 0.4736], ["O", 0.6628, 0.6063, 0.5625], ["Zr", 0.7539, 0.0702, 0.9036], ["O", 0.1026, 0.0653, 0.8289], ["O", 0.6803, 0.9917, 0.666], ["Si", 0.3816, 0.8732, 0.9371], ["O", 0.2167, 0.543, 0.9558], ["Si", 0.5988, 0.7113, 0.6934], ["O", 0.8498, 0.4299, 0.5344], ["O", 0.8171, 0.505, 0.8438], ["Zr", 0.717, 0.5981, 0.621], ["O", 0.1504, 0.8927, 0.7658], ["O", 0.0484, 0.5062, 0.4929], ["O", 0.8573, 0.0894, 0.7828], ["O", 0.3988, 0.5547, 0.5954], ["O", 0.8989, 0.674, 0.8905], ["O", 0.0861, 0.6974, 0.6367], ["Si", 0.1121, 0.1644, 0.5107], ["O", 0.8341, 0.9364, 0.6105], ["O", 0.517, 0.2725, 0.9425], ["O", 0.11, 0.7357, 0.8331], ["O", 0.267, 0.5559, 0.5255], ["O", 0.5148, 0.0629, 0.7188], ["O", 0.8788, 0.8726, 0.7997], ["Zr", 0.0464, 0.089, 0.8958], ["O", 0.7002, 0.2529, 0.4944], ["O", 0.4405, 0.5549, 0.9338], ["O", 0.8957, 0.1413, 0.8616], ["O", 0.1696, 0.1301, 0.5551], ["O", 0.2511, 0.9239, 0.5377], ["O", 0.8497, 0.8578, 0.9848], ["Si", 0.3448, 0.3893, 0.7109], ["O", 0.5427, 0.8417, 0.6959], ["O", 0.6358, 0.8309, 0.6005], ["O", 0.9032, 0.0246, 0.9299], ["O", 0.6695, 0.5058, 0.951], ["Si", 0.532, 0.2041, 0.7147], ["O", 0.8391, 0.3674, 0.9848], ["O", 0.1169, 0.7322, 0.5138], ["O", 0.7007, 0.9444, 0.7484], ["O", 0.2513, 0.7267, 0.5783], ["Zr", 0.662, 0.2456, 0.6222], ["O", 0.612, 0.9439, 0.5244], ["O", 0.3502, 0.5071, 0.7384], ["O", 0.0645, 0.9374, 0.6586], ["O", 0.6808, 0.0421, 0.9602], ["Si", 0.1592, 0.6068, 0.8433], ["O", 0.5141, 0.8385, 0.8054], ["Si", 0.137, 0.2188, 0.7084], ["Si", 0.7215, 0.3354, 0.7647], ["Si", 0.8844, 0.1966, 0.8146], ["Si", 0.2243, 0.8185, 0.7329], ["O", 0.0525, 0.8637, 0.5729], ["Si", 0.92, 0.5403, 0.8757], ["Zr", 0.0082, 0.5297, 0.6248], ["O", 0.7448, 0.8775, 0.8994], ["O", 0.2768, 0.9723, 0.9414], ["Zr", 0.6079, 0.7751, 0.5385], ["O", 0.8953, 0.4473, 0.6605], ["O", 0.3914, 0.4349, 0.6655], ["Zr", 0.6073, 0.8284, 0.8611], ["O", 0.5899, 0.7098, 0.968], ["O", 0.1921, 0.1253, 0.6765], ["O", 0.5683, 0.4824, 0.4916], ["O", 0.2233, 0.5594, 0.8015], ["O", 0.145, 0.1565, 0.7536], ["Si", 0.1738, 0.6455, 0.6722], ["O", 0.4044, 0.0894, 0.5591], ["O", 0.8766, 0.3796, 0.4517], ["Zr", 0.5609, 0.1098, 0.5315], ["O", 0.8019, 0.2409, 0.6583], ["O", 0.3485, 0.3626, 0.9907], ["O", 0.6939, 0.4249, 0.6092], ["O", 0.0348, 0.9141, 0.8812], ["O", 0.1363, 0.5102, 0.6667], ["O", 0.2606, 0.9945, 0.6161], ["O", 0.1131, 0.0977, 0.9756], ["O", 0.5671, 0.3968, 0.8736], ["O", 0.6438, 0.233, 0.7435], ["O", 0.1402, 0.7138, 0.714], ["O", 0.3188, 0.7459, 0.9383], ["O", 0.0057, 0.2582, 0.6958], ["O", 0.4246, 0.2853, 0.7302], ["O", 0.7764, 0.2858, 0.8085], ["O", 0.4313, 0.193, 0.8709], ["Si", 0.1298, 0.185, 0.8018], ["Si", 0.5756, 0.6039, 0.9346], ["O", 0.4372, 0.888, 0.9842], ["Si", 0.6954, 0.9544, 0.6169], ["O", 0.5356, 0.6202, 0.6581], ["O", 0.0539, 0.4534, 0.5718], ["O", 0.3131, 0.6593, 0.6629], ["Si", 0.6114, 0.9618, 0.7088], ["O", 0.8843, 0.8818, 0.4624], ["O", 0.2187, 0.1956, 0.4795], ["O", 0.4461, 0.7083, 0.5343]]}, "definitions": "The barrier for holes is the channel's valence edge less the insulator's, and that for electrons is the insulator's conduction edge less the channel's. By our own rule, the glass's valence edge passes over one filled level for every 20 anions, which in oxides usually puts it 0.2 to 0.7 eV under the highest, and with nitrogen can put it further. Its conduction edge passes over up to as many empty levels that are spread over fewer than ten atoms.", "run_times": ["r²SCAN and HSE06 on the channel's crystal in our DFT code (8 atoms): 44 s on 16 vCPUs (Intel Xeon).", "melt, quench and vibrations of the glass with PET-MAD, 6 runs (111 atoms): 1,100 to 2,789 s each on 4 vCPUs (AMD EPYC, Intel Xeon).", "r²SCAN relaxation of the glass in our DFT code, 6 runs (111 atoms): 137 to 367 s each on 16 vCPUs (AMD EPYC, Intel Xeon).", "levels of the glass in our DFT code, once with HSE06 and twice with dielectric-dependent PBE0, 6 runs (111 atoms): 236 to 490 s each on 16 vCPUs (AMD EPYC, Intel Xeon).", "melt and quench of the insulator on the channel with PET-MAD, 10 runs (236 atoms): 626 to 1,889 s each on 16 vCPUs (AMD EPYC, Intel Xeon).", "r²SCAN relaxation of the stack in our DFT code, 10 runs (236 atoms): 250 to 776 s each on 16 vCPUs (AMD EPYC, Intel Xeon)."]}